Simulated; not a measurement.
{"formula": "ScCu2P2", "space_group": "P-3m1", "property": "plasma frequency and Fermi velocity", "method": {"name": "r²SCAN", "program": "The DFT code and BoltzTraP2 26.3.1", "known_error": "In our tests on 28 metals, its plasma frequencies missed the measured ones by 13% in the median and were mostly too high, most of all in the magnets Fe and FeSn, at 1.7 and 2.6 times the measured."}, "notes": ["BoltzTraP2 interpolated the bands from 318 irreducible k-points. The sums over the Fermi surface are at 300 K, without spin–orbit coupling. The plasma frequency is Drude's, unscreened. All electrons are taken to have one mean free path λ, which isn't calculated. Correlations that make electrons heavier are left out."], "values": {"plasma_frequency_eV": 4.99, "rms_fermi_velocity_1e5_m_per_s": 6.03, "resistivity_times_mean_free_path_1e-16_ohm_m2": 12.4, "lowest_plasma_frequency_eV": 4.86, "highest_plasma_frequency_eV": 5.05, "resistivity_times_mean_free_path_along_best_axis_1e-16_ohm_m2": 12.3, "resistivity_times_mean_free_path_along_worst_axis_1e-16_ohm_m2": 12.5}, "structure": {"cell": {"a": 3.805, "c": 6.143}, "sites": [["Sc", "1a", 0, 0, 0], ["Cu", "2d", "1/3", "2/3", 0.3627], ["P", "2d", "1/3", "2/3", 0.7484]], "relaxed_in": "r²SCAN", "starting_structure": "a calculated one, made by putting other elements into a structure from the Materials Project or the Crystallography Open Database and relaxing it with the learned potential PET-OMat"}, "ground_state": {"method": "r²SCAN", "program": "dft", "energy_above_hull_meV_per_atom": 0, "magnetic_order": "none"}, "notes_on_the_results": {"notes": ["The plasma frequency is 5.05 eV in the ab plane and 4.86 along c, with a root mean square of 4.99. On their own k-mesh, these sums have 0.40 states per eV and atom at the Fermi level.", "The resistivity times λ is 12.5 × 10⁻¹⁶ Ω m² in the ab plane and 12.3 along c, with a harmonic mean of 12.4."]}, "run_times": {"this_property": ["r²SCAN single point with band energies, 3 runs (5 atoms, 700 k-points): from 12 s (bands at 119 k-points) to 17 s (bands at 320 k-points) on 4 vCPUs (AMD EPYC), summing to 44 s.", "BoltzTraP2, band interpolation and Boltzmann transport, 2 runs (5 atoms, 4 bands): 9 s (119 irreducible k-points) and 11 s (318 irreducible k-points) on 4 vCPUs (Intel Xeon).", "Together these used 4.3 vCPU-minutes."]}}